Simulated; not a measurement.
{"material": "amorphous Y₀.₉Si₀.₁O₁.₃₃N₀.₁₅ on GaN", "family": "amorphous insulators on GaN and silicon carbide", "design": {"channel": "GaN", "host": "Y", "guest": "Si", "share": 0.1, "nitrogen": 0.1}, "what": "one periodic stack of amorphous Y₀.₉Si₀.₁O₁.₃₃N₀.₁₅ and GaN(0001), with two interfaces", "formula": "Ga120Y39H18N127O65Si4", "method": "Quenched from the melt with the learned potential PET-MAD, and partly relaxed in r²SCAN with the channel's inner planes held. The barriers use this stack's line-up, HSE06 edges for the channel, and dielectric-dependent PBE0 edges for the vibrating glass. The channel is two mirrored halves, whose backs are capped with hydrogen and face each other across a gap.", "check_against_measurements": {"summary": "Barriers for holes were compared with 18 photoemission values from three groups, mostly of simple oxides on GaN. A change of insulator within one group's values was 0.63 eV off, against 1.03 eV for predicting no change, but among the metal oxides alone it was hardly better than predicting no change. Barriers for electrons failed the same check (1.6 eV off, no better than no change), and oxynitrides, the interface's own dipole and the other properties are unchecked.", "properties": {"barrier for holes": {"bar": "missed, with an error in a change of 0.63 eV, where 0.5 was allowed and predicting no change gives 1.03", "least_change_taken_as_resolved": "0.65 eV"}}, "failed": {"barrier for electrons": "an error in a change of 1.63 eV, against a bar of 0.50 and 1.60 for predicting no change"}}, "known_limit": "Against 12 measured cases on GaN and SiC, ten of this method's conduction edges were within about 0.8 eV, as often high as low. MgO's was about 3 eV too low, and that of an oxide of Al and Ti 1.5 eV too high. So a change in the barrier for electrons between insulators was no better than predicting none.", "caveats": ["By our own rule, a cell is partly crystallised if its cations' strongest Bragg peak is over half a perfect crystal's. Glassy ones have 0.15 to 0.4 of it, and some lie between.", "The hybrid's gaps of these glasses can miss those of real films by about 2 eV either way. Silica's is 9.9 eV against a measured 8.9 (Afanas'ev and Stesmans, 2000), and MgO's barriers on GaN are 2.3 eV for holes and 0.1 for electrons, against a measured 1.2 and 2.8 (Supardan and colleagues, 2019)."], "quench_ps": 13.8, "partly_crystallised": false, "strongest_bragg_peak_of_the_cations": 0.31, "barriers_ev": {"electrons": 1.143, "holes": 0.417}, "r2scan_gap_at_one_k_point_ev": 1.869, "largest_force_left_ev_angstrom": 0.092, "structure_from_learned_potential": {"lattice_angstrom": [[9.567, 5.524, 0.0], [-9.567, 5.524, 0.0], [0.0, 0.0, 48.367]], "sites_fractional": [["Ga", 0.0049, 0.5011, 0.5788], ["Ga", 0.172, 0.833, 0.5787], ["Ga", 0.0054, 0.0019, 0.5802], ["Ga", 0.1678, 0.3319, 0.5841], ["Ga", 0.3398, 0.6678, 0.5823], ["Ga", 0.3379, 0.1707, 0.5797], ["Ga", 0.5047, 0.5004, 0.5818], ["Ga", 0.6772, 0.8363, 0.5793], ["Ga", 0.503, 0.0066, 0.5779], ["Ga", 0.6717, 0.3348, 0.582], ["Ga", 0.838, 0.6672, 0.5716], ["Ga", 0.8351, 0.1665, 0.5817], ["N", 0.1743, 0.6668, 0.5665], ["N", 0.3345, 0.0024, 0.5657], ["N", 0.1698, 0.1692, 0.5671], ["N", 0.3368, 0.5002, 0.5687], ["N", 0.506, 0.8352, 0.5678], ["N", 0.5071, 0.337, 0.5672], ["N", 0.6694, 0.6662, 0.5663], ["N", 0.8397, 0.0034, 0.5667], ["N", 0.6732, 0.1714, 0.5665], ["N", 0.8359, 0.4994, 0.5661], ["N", 0.0043, 0.8348, 0.5658], ["N", 0.0031, 0.332, 0.5677], ["Ga", 0.1683, 0.6665, 0.5264], ["Ga", 0.3336, 0.001, 0.5259], ["Ga", 0.1674, 0.1681, 0.527], ["Ga", 0.3328, 0.4994, 0.5278], ["Ga", 0.4999, 0.8329, 0.5269], ["Ga", 0.5012, 0.334, 0.527], ["Ga", 0.6644, 0.6661, 0.5255], ["Ga", 0.8345, 0.0013, 0.5266], ["Ga", 0.6684, 0.1678, 0.5265], ["Ga", 0.8331, 0.4972, 0.5254], ["Ga", 0.0025, 0.8359, 0.5252], ["Ga", 0.0009, 0.332, 0.5273], ["N", 0.0, 0.5, 0.5132], ["N", 0.1667, 0.8333, 0.5132], ["N", 0.0, 0.0, 0.5132], ["N", 0.1667, 0.3333, 0.5132], ["N", 0.3333, 0.6667, 0.5132], ["N", 0.3333, 0.1667, 0.5132], ["N", 0.5, 0.5, 0.5132], ["N", 0.6667, 0.8333, 0.5132], ["N", 0.5, 0.0, 0.5132], ["N", 0.6667, 0.3333, 0.5132], ["N", 0.8333, 0.6667, 0.5132], ["N", 0.8333, 0.1667, 0.5132], ["Ga", 0.0, 0.5, 0.4727], ["Ga", 0.1667, 0.8333, 0.4727], ["Ga", 0.0, 0.0, 0.4727], ["Ga", 0.1667, 0.3333, 0.4727], ["Ga", 0.3333, 0.6667, 0.4727], ["Ga", 0.3333, 0.1667, 0.4727], ["Ga", 0.5, 0.5, 0.4727], ["Ga", 0.6667, 0.8333, 0.4727], ["Ga", 0.5, 0.0, 0.4727], ["Ga", 0.6667, 0.3333, 0.4727], ["Ga", 0.8333, 0.6667, 0.4727], ["Ga", 0.8333, 0.1667, 0.4727], ["N", 0.1667, 0.6667, 0.4595], ["N", 0.3333, 1.0, 0.4595], ["N", 0.1667, 0.1667, 0.4595], ["N", 0.3333, 0.5, 0.4595], ["N", 0.5, 0.8333, 0.4595], ["N", 0.5, 0.3333, 0.4595], ["N", 0.6667, 0.6667, 0.4595], ["N", 0.8333, 1.0, 0.4595], ["N", 0.6667, 0.1667, 0.4595], ["N", 0.8333, 0.5, 0.4595], ["N", 0.0, 0.8333, 0.4595], ["N", 1.0, 0.3333, 0.4595], ["Ga", 0.1667, 0.6667, 0.419], ["Ga", 0.3333, 1.0, 0.419], ["Ga", 0.1667, 0.1667, 0.419], ["Ga", 0.3333, 0.5, 0.419], ["Ga", 0.5, 0.8333, 0.419], ["Ga", 0.5, 0.3333, 0.419], ["Ga", 0.6667, 0.6667, 0.419], ["Ga", 0.8333, 1.0, 0.419], ["Ga", 0.6667, 0.1667, 0.419], ["Ga", 0.8333, 0.5, 0.419], ["Ga", 0.0, 0.8333, 0.419], ["Ga", 1.0, 0.3333, 0.419], ["N", 0.0, 0.5, 0.4058], ["N", 0.1667, 0.8333, 0.4058], ["N", 0.0, 0.0, 0.4058], ["N", 0.1667, 0.3333, 0.4058], ["N", 0.3333, 0.6667, 0.4058], ["N", 0.3333, 0.1667, 0.4058], ["N", 0.5, 0.5, 0.4058], ["N", 0.6667, 0.8333, 0.4058], ["N", 0.5, 0.0, 0.4058], ["N", 0.6667, 0.3333, 0.4058], ["N", 0.8333, 0.6667, 0.4058], ["N", 0.8333, 0.1667, 0.4058], ["Ga", 0.0, 0.5, 0.3653], ["Ga", 0.1667, 0.8333, 0.3653], ["Ga", 0.0, 0.0, 0.3653], ["Ga", 0.1667, 0.3333, 0.3653], ["Ga", 0.3333, 0.6667, 0.3653], ["Ga", 0.3333, 0.1667, 0.3653], ["Ga", 0.5, 0.5, 0.3653], ["Ga", 0.6667, 0.8333, 0.3653], ["Ga", 0.5, 0.0, 0.3653], ["Ga", 0.6667, 0.3333, 0.3653], ["Ga", 0.8333, 0.6667, 0.3653], ["Ga", 0.8333, 0.1667, 0.3653], ["N", 0.1667, 0.6667, 0.3521], ["N", 0.3333, 1.0, 0.3521], ["N", 0.1667, 0.1667, 0.3521], ["N", 0.3333, 0.5, 0.3521], ["N", 0.5, 0.8333, 0.3521], ["N", 0.5, 0.3333, 0.3521], ["N", 0.6667, 0.6667, 0.3521], ["N", 0.8333, 1.0, 0.3521], ["N", 0.6667, 0.1667, 0.3521], ["N", 0.8333, 0.5, 0.3521], ["N", 0.0, 0.8333, 0.3521], ["N", 1.0, 0.3333, 0.3521], ["H", 0.3333, 1.0, 0.331], ["H", 0.1667, 0.1667, 0.331], ["H", 0.3333, 0.5, 0.331], ["H", 0.5, 0.8333, 0.331], ["H", 0.6667, 0.6667, 0.331], ["H", 0.6667, 0.1667, 0.331], ["H", 0.8333, 0.5, 0.331], ["H", 0.0, 0.8333, 0.331], ["H", 1.0, 0.3333, 0.331], ["Ga", 0.9982, 0.5079, 0.9998], ["Ga", 0.167, 0.8356, 0.9958], ["Ga", 0.0074, 0.0069, 0.9996], ["Ga", 0.1658, 0.3346, 0.9996], ["Ga", 0.3346, 0.6619, 0.9977], ["Ga", 0.3436, 0.1697, 0.9992], ["Ga", 0.5037, 0.5056, 0.0045], ["Ga", 0.6705, 0.8396, 0.0011], ["Ga", 0.4944, 0.9918, 0.0006], ["Ga", 0.6672, 0.3355, 0.0087], ["Ga", 0.8334, 0.6712, 0.0007], ["Ga", 0.8305, 0.1733, 0.9959], ["N", 0.1702, 0.6704, 0.0119], ["N", 0.3311, 0.9978, 0.0132], ["N", 0.1757, 0.1726, 0.0129], ["N", 0.3328, 0.4992, 0.0139], ["N", 0.4997, 0.8289, 0.0135], ["N", 0.5017, 0.3376, 0.0152], ["N", 0.6712, 0.6737, 0.015], ["N", 0.8374, 0.0089, 0.0121], ["N", 0.6622, 0.1648, 0.0133], ["N", 0.8318, 0.505, 0.0146], ["N", 0.0015, 0.8352, 0.0124], ["N", 0.9977, 0.3374, 0.0123], ["Ga", 0.1682, 0.6684, 0.0525], ["Ga", 0.3321, 0.9989, 0.0531], ["Ga", 0.1681, 0.1678, 0.0532], ["Ga", 0.3317, 0.5002, 0.0539], ["Ga", 0.4994, 0.8316, 0.0536], ["Ga", 0.4978, 0.3328, 0.0554], ["Ga", 0.6683, 0.6686, 0.0547], ["Ga", 0.8346, 0.0019, 0.0529], ["Ga", 0.6666, 0.1638, 0.0543], ["Ga", 0.8356, 0.5028, 0.0551], ["Ga", 0.0016, 0.8344, 0.053], ["Ga", 0.9994, 0.3335, 0.0527], ["N", 0.0, 0.5, 0.0669], ["N", 0.1667, 0.8333, 0.0669], ["N", 0.0, 0.0, 0.0669], ["N", 0.1667, 0.3333, 0.0669], ["N", 0.3333, 0.6667, 0.0669], ["N", 0.3333, 0.1667, 0.0669], ["N", 0.5, 0.5, 0.0669], ["N", 0.6667, 0.8333, 0.0669], ["N", 0.5, 0.0, 0.0669], ["N", 0.6667, 0.3333, 0.0669], ["N", 0.8333, 0.6667, 0.0669], ["N", 0.8333, 0.1667, 0.0669], ["Ga", 0.0, 0.5, 0.1074], ["Ga", 0.1667, 0.8333, 0.1074], ["Ga", 0.0, 0.0, 0.1074], ["Ga", 0.1667, 0.3333, 0.1074], ["Ga", 0.3333, 0.6667, 0.1074], ["Ga", 0.3333, 0.1667, 0.1074], ["Ga", 0.5, 0.5, 0.1074], ["Ga", 0.6667, 0.8333, 0.1074], ["Ga", 0.5, 0.0, 0.1074], ["Ga", 0.6667, 0.3333, 0.1074], ["Ga", 0.8333, 0.6667, 0.1074], ["Ga", 0.8333, 0.1667, 0.1074], ["N", 0.1667, 0.6667, 0.1206], ["N", 0.3333, 1.0, 0.1206], ["N", 0.1667, 0.1667, 0.1206], ["N", 0.3333, 0.5, 0.1206], ["N", 0.5, 0.8333, 0.1206], ["N", 0.5, 0.3333, 0.1206], ["N", 0.6667, 0.6667, 0.1206], ["N", 0.8333, 1.0, 0.1206], ["N", 0.6667, 0.1667, 0.1206], ["N", 0.8333, 0.5, 0.1206], ["N", 0.0, 0.8333, 0.1206], ["N", 1.0, 0.3333, 0.1206], ["Ga", 0.1667, 0.6667, 0.1611], ["Ga", 0.3333, 1.0, 0.1611], ["Ga", 0.1667, 0.1667, 0.1611], ["Ga", 0.3333, 0.5, 0.1611], ["Ga", 0.5, 0.8333, 0.1611], ["Ga", 0.5, 0.3333, 0.1611], ["Ga", 0.6667, 0.6667, 0.1611], ["Ga", 0.8333, 1.0, 0.1611], ["Ga", 0.6667, 0.1667, 0.1611], ["Ga", 0.8333, 0.5, 0.1611], ["Ga", 0.0, 0.8333, 0.1611], ["Ga", 1.0, 0.3333, 0.1611], ["N", 0.0, 0.5, 0.1743], ["N", 0.1667, 0.8333, 0.1743], ["N", 0.0, 0.0, 0.1743], ["N", 0.1667, 0.3333, 0.1743], ["N", 0.3333, 0.6667, 0.1743], ["N", 0.3333, 0.1667, 0.1743], ["N", 0.5, 0.5, 0.1743], ["N", 0.6667, 0.8333, 0.1743], ["N", 0.5, 0.0, 0.1743], ["N", 0.6667, 0.3333, 0.1743], ["N", 0.8333, 0.6667, 0.1743], ["N", 0.8333, 0.1667, 0.1743], ["Ga", 0.0, 0.5, 0.2148], ["Ga", 0.1667, 0.8333, 0.2148], ["Ga", 0.0, 0.0, 0.2148], ["Ga", 0.1667, 0.3333, 0.2148], ["Ga", 0.3333, 0.6667, 0.2148], ["Ga", 0.3333, 0.1667, 0.2148], ["Ga", 0.5, 0.5, 0.2148], ["Ga", 0.6667, 0.8333, 0.2148], ["Ga", 0.5, 0.0, 0.2148], ["Ga", 0.6667, 0.3333, 0.2148], ["Ga", 0.8333, 0.6667, 0.2148], ["Ga", 0.8333, 0.1667, 0.2148], ["N", 0.1667, 0.6667, 0.228], ["N", 0.3333, 1.0, 0.228], ["N", 0.1667, 0.1667, 0.228], ["N", 0.3333, 0.5, 0.228], ["N", 0.5, 0.8333, 0.228], ["N", 0.5, 0.3333, 0.228], ["N", 0.6667, 0.6667, 0.228], ["N", 0.8333, 1.0, 0.228], ["N", 0.6667, 0.1667, 0.228], ["N", 0.8333, 0.5, 0.228], ["N", 0.0, 0.8333, 0.228], ["N", 1.0, 0.3333, 0.228], ["H", 0.3333, 1.0, 0.2491], ["H", 0.1667, 0.1667, 0.2491], ["H", 0.3333, 0.5, 0.2491], ["H", 0.5, 0.8333, 0.2491], ["H", 0.6667, 0.6667, 0.2491], ["H", 0.6667, 0.1667, 0.2491], ["H", 0.8333, 0.5, 0.2491], ["H", 0.0, 0.8333, 0.2491], ["H", 1.0, 0.3333, 0.2491], ["O", 0.2768, 0.3009, 0.8348], ["O", 0.1362, 0.6718, 0.8414], ["Y", 0.7628, 0.67, 0.7683], ["O", 0.8038, 0.6661, 0.961], ["O", 0.5328, 0.917, 0.798], ["Y", 0.3153, 0.8128, 0.8163], ["O", 0.1673, 0.3554, 0.9617], ["Y", 0.6178, 0.1243, 0.8147], ["O", 0.4191, 0.7173, 0.7161], ["O", 0.9541, 0.8459, 0.7477], ["O", 0.6515, 0.588, 0.7321], ["O", 0.4967, 0.9877, 0.6704], ["O", 0.3492, 0.5312, 0.7622], ["O", 0.9978, 0.5093, 0.616], ["Y", 0.2318, 0.1589, 0.7068], ["O", 0.4489, 0.6881, 0.8391], ["O", 0.6901, 0.3383, 0.6198], ["O", 0.2736, 0.7169, 0.7715], ["O", 0.1788, 0.8188, 0.6726], ["O", 0.9395, 0.6101, 0.7232], ["Y", 0.0048, 0.8032, 0.6977], ["O", 0.0953, 0.1153, 0.7939], ["Y", 0.33, 0.8077, 0.9371], ["O", 0.332, 0.5082, 0.893], ["O", 0.763, 0.9538, 0.8967], ["Y", 0.5205, 0.1804, 0.6447], ["Y", 0.9836, 0.499, 0.8163], ["N", 0.9222, 0.5811, 0.7787], ["Y", 0.0674, 0.3612, 0.7036], ["Y", 0.3893, 0.5074, 0.811], ["O", 0.4078, 0.7964, 0.8929], ["Y", 0.1789, 0.272, 0.8813], ["O", 0.3866, 0.0217, 0.9165], ["O", 0.2891, 0.2568, 0.915], ["O", 0.6972, 0.8343, 0.6172], ["Y", 0.6787, 0.6724, 0.6485], ["O", 0.4988, 0.2089, 0.791], ["Y", 0.1805, 0.9907, 0.6415], ["O", 0.6721, 0.1867, 0.8985], ["O", 0.0978, 0.5997, 0.9132], ["Y", 0.4397, 0.5213, 0.717], ["Y", 0.8379, 0.1775, 0.8744], ["Y", 0.5233, 0.8322, 0.755], ["O", 0.8309, 0.1565, 0.6201], ["O", 0.499, 0.9681, 0.9631], ["Y", 0.8697, 0.0292, 0.9375], ["Y", 0.1602, 0.6573, 0.6417], ["O", 0.2194, 0.9416, 0.7249], ["Y", 0.0069, 0.3813, 0.9408], ["Si", 0.2038, 0.5387, 0.7683], ["O", 0.5436, 0.5151, 0.6774], ["N", 0.1623, 0.8395, 0.9568], ["Y", 0.5443, 0.2096, 0.7471], ["Y", 0.5829, 0.1609, 0.9418], ["Y", 0.2011, 0.5921, 0.8763], ["Y", 0.9825, 0.6958, 0.9333], ["O", 0.5353, 0.5291, 0.9667], ["Y", 0.3603, 0.4567, 0.9363], ["Y", 0.9563, 0.0309, 0.7593], ["Y", 0.9024, 0.0443, 0.6481], ["Y", 0.5408, 0.8766, 0.6363], ["Y", 0.4862, 0.0137, 0.8788], ["O", 0.0609, 0.3727, 0.8601], ["Y", 0.3472, 0.3636, 0.6466], ["N", 0.1606, 0.47, 0.8013], ["O", 0.2088, 0.9112, 0.7969], ["Y", 0.2095, 0.0517, 0.9349], ["O", 0.1715, 0.3264, 0.6219], ["O", 0.4047, 0.1865, 0.9633], ["O", 0.504, 0.0221, 0.6154], ["O", 0.0498, 0.4926, 0.6721], ["O", 0.259, 0.37, 0.6905], ["O", 0.9594, 0.5234, 0.9633], ["Si", 0.9235, 0.4985, 0.7481], ["N", 0.5481, 0.0165, 0.7324], ["O", 0.0108, 0.9862, 0.6178], ["O", 0.1666, 0.825, 0.616], ["O", 0.8474, 0.2651, 0.8216], ["O", 0.9014, 0.2009, 0.6774], ["O", 0.0473, 0.9975, 0.6765], ["O", 0.3543, 0.6866, 0.6215], ["O", 0.9918, 0.2272, 0.9093], ["O", 0.652, 0.0137, 0.8496], ["O", 0.6105, 0.6284, 0.8022], ["O", 0.4078, 0.0362, 0.8385], ["Y", 0.7121, 0.4778, 0.6998], ["O", 0.8352, 0.6531, 0.6714], ["Y", 0.5566, 0.7247, 0.8839], ["Y", 0.6636, 0.8343, 0.8203], ["N", 0.9859, 0.911, 0.9052], ["O", 0.526, 0.5139, 0.6198], ["O", 0.4388, 0.2985, 0.7261], ["O", 0.6912, 0.2829, 0.678], ["O", 0.6074, 0.6398, 0.9204], ["Y", 0.0554, 0.25, 0.8205], ["Si", 0.6625, 0.6696, 0.9519], ["Si", 0.8866, 0.9267, 0.8801], ["O", 0.3441, 0.6446, 0.9598], ["O", 0.3478, 0.1806, 0.6175], ["O", 0.7683, 0.3628, 0.7398], ["O", 0.7683, 0.8032, 0.8589], ["N", 0.0656, 0.4724, 0.7457], ["N", 0.8118, 0.187, 0.9576], ["Y", 0.1167, 0.7979, 0.7607], ["O", 0.74, 0.8797, 0.7743], ["O", 0.9718, 0.0744, 0.8596], ["Y", 0.2947, 0.1222, 0.8113], ["O", 0.0331, 0.0312, 0.9624], ["Y", 0.8725, 0.3455, 0.6452], ["Y", 0.3522, 0.8696, 0.7034], ["Y", 0.6889, 0.0825, 0.6942], ["O", 0.3431, 0.1754, 0.6685], ["O", 0.6887, 0.8222, 0.9623], ["O", 0.701, 0.9016, 0.6695], ["O", 0.0559, 0.1735, 0.7272]]}, "structure_after_r2scan": {"lattice_angstrom": [[9.567, 5.524, 0.0], [-9.567, 5.524, 0.0], [0.0, 0.0, 48.367]], "sites_fractional": [["Ga", 0.0008, 0.4981, 0.5789], ["Ga", 0.1693, 0.8307, 0.5789], ["Ga", 0.0035, 0.0014, 0.58], ["Ga", 0.1657, 0.3316, 0.5834], ["Ga", 0.3357, 0.6651, 0.5819], ["Ga", 0.3343, 0.1683, 0.58], ["Ga", 0.5008, 0.4982, 0.5823], ["Ga", 0.6752, 0.8344, 0.5798], ["Ga", 0.5009, 0.0057, 0.5778], ["Ga", 0.6681, 0.3324, 0.5822], ["Ga", 0.8363, 0.6662, 0.5723], ["Ga", 0.8327, 0.1643, 0.5815], ["N", 0.1706, 0.6643, 0.5665], ["N", 0.3318, 0.0005, 0.5658], ["N", 0.1679, 0.1684, 0.567], ["N", 0.3351, 0.4994, 0.5684], ["N", 0.504, 0.8339, 0.5681], ["N", 0.5037, 0.3351, 0.5675], ["N", 0.6669, 0.6643, 0.5668], ["N", 0.8371, 0.001, 0.5667], ["N", 0.6711, 0.17, 0.5664], ["N", 0.8327, 0.4976, 0.5662], ["N", 0.0026, 0.8338, 0.5659], ["N", 0.0003, 0.3302, 0.5675], ["Ga", 0.1679, 0.6662, 0.5265], ["Ga", 0.3332, 0.0009, 0.5261], ["Ga", 0.1673, 0.168, 0.527], ["Ga", 0.3327, 0.4993, 0.5277], ["Ga", 0.4998, 0.8328, 0.5271], ["Ga", 0.5008, 0.3338, 0.5272], ["Ga", 0.6642, 0.6658, 0.5259], ["Ga", 0.8341, 0.001, 0.5267], ["Ga", 0.6682, 0.1678, 0.5266], ["Ga", 0.8327, 0.4972, 0.5256], ["Ga", 0.0022, 0.8357, 0.5255], ["Ga", 0.0005, 0.3318, 0.5272], ["N", 0.0, 0.5, 0.5132], ["N", 0.1667, 0.8333, 0.5132], ["N", 0.0, 0.0, 0.5132], ["N", 0.1667, 0.3333, 0.5132], ["N", 0.3333, 0.6667, 0.5132], ["N", 0.3333, 0.1667, 0.5132], ["N", 0.5, 0.5, 0.5132], ["N", 0.6667, 0.8333, 0.5132], ["N", 0.5, 0.0, 0.5132], ["N", 0.6667, 0.3333, 0.5132], ["N", 0.8333, 0.6667, 0.5132], ["N", 0.8333, 0.1667, 0.5132], ["Ga", 0.0, 0.5, 0.4727], ["Ga", 0.1667, 0.8333, 0.4727], ["Ga", 0.0, 0.0, 0.4727], ["Ga", 0.1667, 0.3333, 0.4727], ["Ga", 0.3333, 0.6667, 0.4727], ["Ga", 0.3333, 0.1667, 0.4727], ["Ga", 0.5, 0.5, 0.4727], ["Ga", 0.6667, 0.8333, 0.4727], ["Ga", 0.5, 0.0, 0.4727], ["Ga", 0.6667, 0.3333, 0.4727], ["Ga", 0.8333, 0.6667, 0.4727], ["Ga", 0.8333, 0.1667, 0.4727], ["N", 0.1667, 0.6667, 0.4595], ["N", 0.3333, 1.0, 0.4595], ["N", 0.1667, 0.1667, 0.4595], ["N", 0.3333, 0.5, 0.4595], ["N", 0.5, 0.8333, 0.4595], ["N", 0.5, 0.3333, 0.4595], ["N", 0.6667, 0.6667, 0.4595], ["N", 0.8333, 1.0, 0.4595], ["N", 0.6667, 0.1667, 0.4595], ["N", 0.8333, 0.5, 0.4595], ["N", 0.0, 0.8333, 0.4595], ["N", 1.0, 0.3333, 0.4595], ["Ga", 0.1667, 0.6667, 0.419], ["Ga", 0.3333, 1.0, 0.419], ["Ga", 0.1667, 0.1667, 0.419], ["Ga", 0.3333, 0.5, 0.419], ["Ga", 0.5, 0.8333, 0.419], ["Ga", 0.5, 0.3333, 0.419], ["Ga", 0.6667, 0.6667, 0.419], ["Ga", 0.8333, 1.0, 0.419], ["Ga", 0.6667, 0.1667, 0.419], ["Ga", 0.8333, 0.5, 0.419], ["Ga", 0.0, 0.8333, 0.419], ["Ga", 1.0, 0.3333, 0.419], ["N", 0.0, 0.5, 0.4058], ["N", 0.1667, 0.8333, 0.4058], ["N", 0.0, 0.0, 0.4058], ["N", 0.1667, 0.3333, 0.4058], ["N", 0.3333, 0.6667, 0.4058], ["N", 0.3333, 0.1667, 0.4058], ["N", 0.5, 0.5, 0.4058], ["N", 0.6667, 0.8333, 0.4058], ["N", 0.5, 0.0, 0.4058], ["N", 0.6667, 0.3333, 0.4058], ["N", 0.8333, 0.6667, 0.4058], ["N", 0.8333, 0.1667, 0.4058], ["Ga", 0.0, 0.5, 0.3653], ["Ga", 0.1667, 0.8333, 0.3653], ["Ga", 0.0, 0.0, 0.3653], ["Ga", 0.1667, 0.3333, 0.3653], ["Ga", 0.3333, 0.6667, 0.3653], ["Ga", 0.3333, 0.1667, 0.3653], ["Ga", 0.5, 0.5, 0.3653], ["Ga", 0.6667, 0.8333, 0.3653], ["Ga", 0.5, 0.0, 0.3653], ["Ga", 0.6667, 0.3333, 0.3653], ["Ga", 0.8333, 0.6667, 0.3653], ["Ga", 0.8333, 0.1667, 0.3653], ["N", 0.1667, 0.6667, 0.3521], ["N", 0.3333, 1.0, 0.3521], ["N", 0.1667, 0.1667, 0.3521], ["N", 0.3333, 0.5, 0.3521], ["N", 0.5, 0.8333, 0.3521], ["N", 0.5, 0.3333, 0.3521], ["N", 0.6667, 0.6667, 0.3521], ["N", 0.8333, 1.0, 0.3521], ["N", 0.6667, 0.1667, 0.3521], ["N", 0.8333, 0.5, 0.3521], ["N", 0.0, 0.8333, 0.3521], ["N", 1.0, 0.3333, 0.3521], ["H", 0.3333, 1.0, 0.331], ["H", 0.1667, 0.1667, 0.331], ["H", 0.3333, 0.5, 0.331], ["H", 0.5, 0.8333, 0.331], ["H", 0.6667, 0.6667, 0.331], ["H", 0.6667, 0.1667, 0.331], ["H", 0.8333, 0.5, 0.331], ["H", 0.0, 0.8333, 0.331], ["H", 1.0, 0.3333, 0.331], ["Ga", 0.9958, 0.5056, 0.9999], ["Ga", 0.1632, 0.833, 0.9958], ["Ga", 0.0038, 0.0045, 0.9994], ["Ga", 0.1627, 0.3322, 0.9994], ["Ga", 0.3319, 0.6594, 0.9976], ["Ga", 0.3405, 0.1673, 0.999], ["Ga", 0.5002, 0.5026, 0.0044], ["Ga", 0.6677, 0.8368, 0.0009], ["Ga", 0.4914, 0.9892, 0.0004], ["Ga", 0.6656, 0.3336, 0.0082], ["Ga", 0.8298, 0.6685, 0.0007], ["Ga", 0.8263, 0.1702, 0.9956], ["N", 0.1681, 0.6684, 0.0118], ["N", 0.3286, 0.996, 0.013], ["N", 0.1727, 0.1701, 0.0126], ["N", 0.3299, 0.4967, 0.0138], ["N", 0.4975, 0.8268, 0.0133], ["N", 0.4996, 0.3352, 0.0149], ["N", 0.668, 0.6711, 0.0148], ["N", 0.8343, 0.0061, 0.012], ["N", 0.6591, 0.1622, 0.0133], ["N", 0.8299, 0.5036, 0.0146], ["N", 0.9979, 0.8331, 0.0123], ["N", 0.9951, 0.3351, 0.0121], ["Ga", 0.1679, 0.6682, 0.0524], ["Ga", 0.3318, 0.9987, 0.053], ["Ga", 0.1678, 0.1676, 0.053], ["Ga", 0.3312, 0.4999, 0.0538], ["Ga", 0.4991, 0.8314, 0.0535], ["Ga", 0.4976, 0.3326, 0.0551], ["Ga", 0.668, 0.6684, 0.0546], ["Ga", 0.8341, 0.0015, 0.0527], ["Ga", 0.6662, 0.1635, 0.0541], ["Ga", 0.8352, 0.5026, 0.055], ["Ga", 0.0011, 0.8341, 0.0529], ["Ga", 0.9991, 0.3332, 0.0526], ["N", 0.0, 0.5, 0.0669], ["N", 0.1667, 0.8333, 0.0669], ["N", 0.0, 0.0, 0.0669], ["N", 0.1667, 0.3333, 0.0669], ["N", 0.3333, 0.6667, 0.0669], ["N", 0.3333, 0.1667, 0.0669], ["N", 0.5, 0.5, 0.0669], ["N", 0.6667, 0.8333, 0.0669], ["N", 0.5, 0.0, 0.0669], ["N", 0.6667, 0.3333, 0.0669], ["N", 0.8333, 0.6667, 0.0669], ["N", 0.8333, 0.1667, 0.0669], ["Ga", 0.0, 0.5, 0.1074], ["Ga", 0.1667, 0.8333, 0.1074], ["Ga", 0.0, 0.0, 0.1074], ["Ga", 0.1667, 0.3333, 0.1074], ["Ga", 0.3333, 0.6667, 0.1074], ["Ga", 0.3333, 0.1667, 0.1074], ["Ga", 0.5, 0.5, 0.1074], ["Ga", 0.6667, 0.8333, 0.1074], ["Ga", 0.5, 0.0, 0.1074], ["Ga", 0.6667, 0.3333, 0.1074], ["Ga", 0.8333, 0.6667, 0.1074], ["Ga", 0.8333, 0.1667, 0.1074], ["N", 0.1667, 0.6667, 0.1206], ["N", 0.3333, 1.0, 0.1206], ["N", 0.1667, 0.1667, 0.1206], ["N", 0.3333, 0.5, 0.1206], ["N", 0.5, 0.8333, 0.1206], ["N", 0.5, 0.3333, 0.1206], ["N", 0.6667, 0.6667, 0.1206], ["N", 0.8333, 1.0, 0.1206], ["N", 0.6667, 0.1667, 0.1206], ["N", 0.8333, 0.5, 0.1206], ["N", 0.0, 0.8333, 0.1206], ["N", 1.0, 0.3333, 0.1206], ["Ga", 0.1667, 0.6667, 0.1611], ["Ga", 0.3333, 1.0, 0.1611], ["Ga", 0.1667, 0.1667, 0.1611], ["Ga", 0.3333, 0.5, 0.1611], ["Ga", 0.5, 0.8333, 0.1611], ["Ga", 0.5, 0.3333, 0.1611], ["Ga", 0.6667, 0.6667, 0.1611], ["Ga", 0.8333, 1.0, 0.1611], ["Ga", 0.6667, 0.1667, 0.1611], ["Ga", 0.8333, 0.5, 0.1611], ["Ga", 0.0, 0.8333, 0.1611], ["Ga", 1.0, 0.3333, 0.1611], ["N", 0.0, 0.5, 0.1743], ["N", 0.1667, 0.8333, 0.1743], ["N", 0.0, 0.0, 0.1743], ["N", 0.1667, 0.3333, 0.1743], ["N", 0.3333, 0.6667, 0.1743], ["N", 0.3333, 0.1667, 0.1743], ["N", 0.5, 0.5, 0.1743], ["N", 0.6667, 0.8333, 0.1743], ["N", 0.5, 0.0, 0.1743], ["N", 0.6667, 0.3333, 0.1743], ["N", 0.8333, 0.6667, 0.1743], ["N", 0.8333, 0.1667, 0.1743], ["Ga", 0.0, 0.5, 0.2148], ["Ga", 0.1667, 0.8333, 0.2148], ["Ga", 0.0, 0.0, 0.2148], ["Ga", 0.1667, 0.3333, 0.2148], ["Ga", 0.3333, 0.6667, 0.2148], ["Ga", 0.3333, 0.1667, 0.2148], ["Ga", 0.5, 0.5, 0.2148], ["Ga", 0.6667, 0.8333, 0.2148], ["Ga", 0.5, 0.0, 0.2148], ["Ga", 0.6667, 0.3333, 0.2148], ["Ga", 0.8333, 0.6667, 0.2148], ["Ga", 0.8333, 0.1667, 0.2148], ["N", 0.1667, 0.6667, 0.228], ["N", 0.3333, 1.0, 0.228], ["N", 0.1667, 0.1667, 0.228], ["N", 0.3333, 0.5, 0.228], ["N", 0.5, 0.8333, 0.228], ["N", 0.5, 0.3333, 0.228], ["N", 0.6667, 0.6667, 0.228], ["N", 0.8333, 1.0, 0.228], ["N", 0.6667, 0.1667, 0.228], ["N", 0.8333, 0.5, 0.228], ["N", 0.0, 0.8333, 0.228], ["N", 1.0, 0.3333, 0.228], ["H", 0.3333, 1.0, 0.2491], ["H", 0.1667, 0.1667, 0.2491], ["H", 0.3333, 0.5, 0.2491], ["H", 0.5, 0.8333, 0.2491], ["H", 0.6667, 0.6667, 0.2491], ["H", 0.6667, 0.1667, 0.2491], ["H", 0.8333, 0.5, 0.2491], ["H", 0.0, 0.8333, 0.2491], ["H", 1.0, 0.3333, 0.2491], ["O", 0.255, 0.2857, 0.8347], ["O", 0.1193, 0.6588, 0.8416], ["Y", 0.7416, 0.653, 0.7687], ["O", 0.7945, 0.6576, 0.9609], ["O", 0.5123, 0.901, 0.7979], ["Y", 0.294, 0.7979, 0.8161], ["O", 0.16, 0.3485, 0.9614], ["Y", 0.596, 0.1084, 0.8145], ["O", 0.3966, 0.6989, 0.7157], ["O", 0.933, 0.8294, 0.7478], ["O", 0.6285, 0.5704, 0.7329], ["O", 0.4791, 0.9744, 0.6701], ["O", 0.3258, 0.5142, 0.7622], ["O", 0.9855, 0.4995, 0.616], ["Y", 0.2097, 0.1412, 0.7066], ["O", 0.4269, 0.6739, 0.8393], ["O", 0.6783, 0.3298, 0.6199], ["O", 0.2524, 0.7006, 0.7715], ["O", 0.1588, 0.8018, 0.6728], ["O", 0.9157, 0.5921, 0.7235], ["Y", 0.986, 0.7868, 0.698], ["O", 0.0718, 0.0985, 0.7939], ["Y", 0.3192, 0.7981, 0.937], ["O", 0.3182, 0.4967, 0.8931], ["O", 0.7479, 0.9453, 0.8963], ["Y", 0.5074, 0.1716, 0.6451], ["Y", 0.9633, 0.4842, 0.8174], ["N", 0.9031, 0.5647, 0.7791], ["Y", 0.0467, 0.3439, 0.7035], ["Y", 0.3657, 0.4917, 0.8112], ["O", 0.3939, 0.7864, 0.8929], ["Y", 0.1604, 0.2592, 0.8812], ["O", 0.3718, 0.0111, 0.9165], ["O", 0.2759, 0.2472, 0.9145], ["O", 0.6911, 0.8303, 0.6179], ["Y", 0.6578, 0.6629, 0.6507], ["O", 0.4731, 0.1871, 0.7907], ["Y", 0.1664, 0.9782, 0.642], ["O", 0.6537, 0.176, 0.8977], ["O", 0.0896, 0.5917, 0.9134], ["Y", 0.4163, 0.5006, 0.7177], ["Y", 0.8196, 0.1678, 0.8739], ["Y", 0.5005, 0.8136, 0.7551], ["O", 0.8236, 0.1491, 0.6196], ["O", 0.4873, 0.9612, 0.9629], ["Y", 0.8602, 0.0218, 0.9369], ["Y", 0.1475, 0.6445, 0.6418], ["O", 0.1986, 0.9239, 0.7249], ["Y", 0.9979, 0.3724, 0.9408], ["Si", 0.1806, 0.5219, 0.7684], ["O", 0.5226, 0.4973, 0.6781], ["N", 0.1524, 0.8312, 0.9569], ["Y", 0.5213, 0.1911, 0.7471], ["Y", 0.5675, 0.1517, 0.941], ["Y", 0.1893, 0.582, 0.876], ["Y", 0.9744, 0.6841, 0.9341], ["O", 0.5262, 0.5247, 0.9664], ["Y", 0.3512, 0.4464, 0.9359], ["Y", 0.9334, 0.0138, 0.7593], ["Y", 0.8831, 0.0268, 0.6478], ["Y", 0.5281, 0.8694, 0.6357], ["Y", 0.4677, 0.0016, 0.8785], ["O", 0.0442, 0.3631, 0.8599], ["Y", 0.333, 0.3514, 0.6468], ["N", 0.1373, 0.4536, 0.8012], ["O", 0.1868, 0.8952, 0.7968], ["Y", 0.1963, 0.0432, 0.9343], ["O", 0.1697, 0.3308, 0.621], ["O", 0.3969, 0.1841, 0.9627], ["O", 0.4981, 0.0192, 0.6152], ["O", 0.0348, 0.4779, 0.6719], ["O", 0.2379, 0.3509, 0.6906], ["O", 0.953, 0.5162, 0.9635], ["Si", 0.9015, 0.4809, 0.7485], ["N", 0.5288, 0.9992, 0.7323], ["O", 0.006, 0.9862, 0.6175], ["O", 0.1582, 0.8165, 0.6161], ["O", 0.8257, 0.2482, 0.8222], ["O", 0.8818, 0.1847, 0.6768], ["O", 0.0276, 0.9796, 0.6762], ["O", 0.344, 0.6822, 0.621], ["O", 0.9773, 0.2192, 0.9088], ["O", 0.6307, 0.9982, 0.8497], ["O", 0.5872, 0.6123, 0.8022], ["O", 0.3872, 0.0202, 0.8382], ["Y", 0.6919, 0.4623, 0.7005], ["O", 0.813, 0.6388, 0.6722], ["Y", 0.5435, 0.7172, 0.8839], ["Y", 0.6418, 0.8187, 0.8199], ["N", 0.9773, 0.9136, 0.9041], ["O", 0.5131, 0.5082, 0.6204], ["O", 0.4156, 0.2807, 0.7263], ["O", 0.6752, 0.2696, 0.6783], ["O", 0.6009, 0.6337, 0.9199], ["Y", 0.0337, 0.2337, 0.8205], ["Si", 0.6543, 0.6636, 0.9516], ["Si", 0.8709, 0.9196, 0.8793], ["O", 0.3373, 0.639, 0.9598], ["O", 0.3362, 0.1726, 0.6179], ["O", 0.745, 0.346, 0.7403], ["O", 0.7512, 0.7937, 0.8586], ["N", 0.0446, 0.4574, 0.7454], ["N", 0.8029, 0.1806, 0.9574], ["Y", 0.0951, 0.7799, 0.7608], ["O", 0.7182, 0.8621, 0.7742], ["O", 0.9509, 0.0654, 0.8586], ["Y", 0.2707, 0.1038, 0.8117], ["O", 0.0242, 0.0264, 0.9621], ["Y", 0.8579, 0.3334, 0.6452], ["Y", 0.334, 0.8548, 0.7033], ["Y", 0.6705, 0.0667, 0.6944], ["O", 0.3261, 0.1595, 0.669], ["O", 0.6824, 0.8167, 0.962], ["O", 0.6809, 0.8853, 0.6699], ["O", 0.0323, 0.154, 0.7268]]}, "definitions": "The barrier for holes is the channel's valence edge less the insulator's, and that for electrons is the insulator's conduction edge less the channel's. By our own rule, the glass's valence edge passes over one filled level for every 20 anions, which in oxides usually puts it 0.2 to 0.7 eV under the highest, and with nitrogen can put it further. Its conduction edge passes over up to as many empty levels that are spread over fewer than ten atoms.", "run_times": ["r²SCAN and HSE06 on the channel's crystal (4 atoms): 11 s on 16 vCPUs (Intel Xeon).", "melt, quench and vibrations of the glass with PET-MAD, 6 runs (99 atoms): 2,158 to 2,741 s each on 4 vCPUs (AMD EPYC).", "r²SCAN relaxation of the glass in the DFT code, 6 runs (99 atoms): 175 to 504 s each on 16 vCPUs (AMD EPYC, Intel Xeon).", "levels of the glass in the DFT code, once with HSE06 and twice with dielectric-dependent PBE0, 6 runs (99 atoms): 181 to 263 s each on 16 vCPUs (AMD EPYC).", "melt and quench of the insulator on the channel with PET-MAD, 10 runs (283 atoms): 1,406 to 5,101 s each on 16 vCPUs (AMD EPYC).", "r²SCAN relaxation of the stack in the DFT code, 10 runs (373 atoms): 335 to 812 s each on 16 vCPUs (AMD EPYC, Intel Xeon)."]}